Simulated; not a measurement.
{"formula": "Sc6FeTe2", "space_group": "P-62m", "property": "electric field gradients and quadrupole couplings", "method": {"name": "r²SCAN", "program": "dft", "known_error": "In our tests on 74 crystals, none a known magnet or with a U, 83 quadrupole couplings lay typically 10% from the measured ones, but small ones can be far off, and in four salts with nearly degenerate d orbitals Fe's Mössbauer splittings were mostly 1.6 to 3 times too large."}, "notes": ["The gradients are for atoms at rest. Vzz is the tensor's principal value of largest size. A coupling is the size of eQVzz/h, for the isotope's tabulated quadrupole moment Q (Stone, IAEA, INDC(NDS)-0833, 2021). A site's number counts its element's sites in the structure's order.", "Spin–orbit coupling is left out, which can move the gradients at and beside Te. In our tests it moved some heavy elements' by next to nothing, and Bi's in Bi₂Se₃ by over half.", "The gradients are those of the magnetic state, whose order, uneven filling of the orbitals or slight distortion can give a site a gradient or an asymmetry that the structure's symmetry forbids. Where it makes a site's atoms differ, the largest is given. An NQR line leaves out the hyperfine field of that order, which would split it.", "The remaining notes are on the crystal's structure and ground state.", "r²SCAN can give a metal moments that are too large, or that the real one lacks, and can choose the wrong order."], "caution": "Some of these results are doubtful; see the notes after them.", "structure": {"cell": {"a": 7.71, "c": 3.853}, "sites": [["Sc", "3f", 0.3905, 0, 0], ["Sc", "3g", 0.7645, 0, 0.5], ["Fe", "1a", 0, 0, 0], ["Te", "2d", "1/3", "2/3", 0.5]], "relaxed_in": "r²SCAN", "starting_structure": "a calculated one from the Materials Project"}, "values": {"sites": {"Sc1": {"Vzz_1e21_V_per_m2": -3.42, "asymmetry": 0.37, "Vzz_axis": "at right angles to c (towards a neighbouring Fe)", "isotope": "45Sc", "quadrupole_coupling_size_MHz": 18.2, "highest_NQR_line_MHz": 3.84}, "Sc2": {"Vzz_1e21_V_per_m2": -1.85, "asymmetry": 0.29, "Vzz_axis": "along c", "isotope": "45Sc", "quadrupole_coupling_size_MHz": 9.84, "highest_NQR_line_MHz": 2.09}, "Fe": {"Vzz_1e21_V_per_m2": 1.86, "asymmetry": 0.0}, "Te": {"Vzz_1e21_V_per_m2": -7.3, "asymmetry": 0.0}}}, "ground_state": {"method": "r²SCAN", "program": "dft", "energy_above_hull_meV_per_atom": 0, "magnetic_order": "ferromagnetic"}, "notes_on_the_results": {"notes": ["At Fe and Te, a coarser mesh of k-points may change the gradient by up to a quarter, or by 0.04 × 10²¹ V/m² where it is small."]}, "run_times": {"this_property": ["r²SCAN single point with electric field gradients, 2 runs (9 atoms, spin-polarised): 75 s (2,541 k-points) and 85 s (1,377 k-points) on 16 vCPUs."]}}